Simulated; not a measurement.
{"formula": "Fe3Si", "space_group": "Pm-3n", "property": "relaxed structure and formation energy", "method": {"name": "r²SCAN", "program": "dft", "known_error": "On magnetic metals in our tests, it missed measured formation enthalpies by 0.08 eV per atom and volumes by 2% on average. Its competing phases and elements may have used any of our builds. Put on one zero, their energies agreed within 0.13 meV per atom in nine of ten, but about one magnetic run in fifty ended in another state."}, "notes": ["A learned potential took the relaxation's first steps, and DFT finished it. No distortion of lower symmetry was looked for, except any that an order of spins or orbitals brings, so the crystal may be unstable against one.", "The hull is built from a list of measured and predicted phases of these elements, in the same method. Most of those were relaxed by a learned potential and then loosely by DFT, which in a few left the potential's cell as it was.", "In our tests the cohesive energies of 22 transition metals missed by 0.4 eV per atom on average, and a compound carries its elements' errors in proportion.", "The states at the Fermi level are averaged over about 0.1 eV.", "The formation energy is relative to ferromagnetic bcc Fe and diamond Si.", "r²SCAN puts the magnetic metals Cr, Fe and Co too low in energy beside many of their compounds, so one that has been made can seem unstable, most of all where that element is among its competing phases. In our tests, the formation energies of CoSb, Co₂P, Zr₂Co, HfCo₂, FeGe, FeSi and Cr₃Si lay about 0.1 to 0.2 eV per atom above measured ones, but those of Pt's alloys with Cr or Fe (CrPt₃, FePt, FePt₃ and Fe₃Pt) lay about as far below.", "r²SCAN can give a metal moments that are too large, or that the real one lacks, and can choose the wrong order."], "values": {"formation_energy_eV_per_atom": -0.218, "energy_above_hull_meV_per_atom": 0, "cohesive_energy_eV_per_atom": 4.88, "band_gap_eV": 0.0, "states_at_fermi_level_per_eV_per_atom": 0.39, "unenhanced_sommerfeld_coefficient_mJ_per_K2_per_mol_of_atoms": 0.93, "density_g_per_cm3": 6.99, "volume_Å3_per_atom": 11.61, "magnetic_order": "ferromagnetic", "kind_of_order_is_decided_in_this_method": true, "net_moment_μB_per_formula_unit": 7.61, "dimensions_of_bonding": 3, "is_polar": false, "nearest_neighbours_Å": {"Fe–Fe": 2.26, "Fe–Si": 2.53}, "neighbours": {"Fe": "10 Fe (2 at 2.26 and 8 at 2.77 Å) and 4 Si at 2.53 Å", "Si": "12 Fe at 2.53 Å [icosahedron]"}, "shortest_distances_of_other_pairs_Å": {"Si–Si": 3.92}, "lowest_mixture_of_other_formulas": [{"formula": "Fe5Si", "space_group": "P-3m1", "share_of_atoms": 0.6, "formation_energy_eV_per_atom": -0.156, "structure_is_from": "Alexandria"}, {"formula": "Fe5Si3", "space_group": "P6_3/mcm", "share_of_atoms": 0.4, "formation_energy_eV_per_atom": -0.239, "structure_is_from": "the Materials Project"}], "energy_above_that_mixture_meV_per_atom": -28}, "measured": ["Measured on Fe3Si (Fm-3m): band gap 0 eV (metallic, no gap).", "Measured on Fe3Si (D0_3, Fm-3m): density 7.25 g/cm³ (from lattice parameters).", "Measured on Fe3Si (Fm-3m): formation enthalpy -93.8 kJ/mol, or -0.243 eV/atom (298 K).", "Measured on Fe3Si (Fm-3m): formation enthalpy -0.2083 eV/atom (298 K, calorimetry by Körber and Oelsen).", "Measured on Fe3Si (Fm-3m): net moment 1.2 μB/atom (roughly).", "Measured on Fe3Si (D0_3, Fm-3m): saturation moment per atom 1.27 μB (6.5 K, bulk, prepared at 800 C).", "Measured on Fe3Si (Fm-3m): volume 11.24 Å³/atom (diffraction).", "Measured on Fe3Si (Fm-3m): volume 11.34 Å³/atom (diffraction)."], "structure": {"cell": {"a": 4.529}, "sites": [["Fe", "6c", 0.25, 0, 0.5], ["Si", "2a", 0, 0, 0]], "relaxed_in": "r²SCAN", "before_relaxation": {"source": "a calculated one from the Alexandria database", "space_group": "Pm-3n", "cell": {"a": 4.508}, "sites": [["Fe", "6c", 0.25, 0, 0.5], ["Si", "2a", 0, 0, 0]]}}, "notes_on_the_results": {"notes": ["Another structure of this formula, a measured one (COD 9015475) in space group Fm-3m, lies 15 meV per atom above the crystal.", "The relaxed crystal is itself among the listed phases, one from our own calculations."]}, "run_times": {"relaxation_and_ground_state": ["The learned potential PET-OMat, first guess at the structure, which DFT may not use (8 atoms): 14 s on 4 vCPUs (AMD EPYC).", "r²SCAN single point, 9 runs: from 5 s (8 atoms, 500 k-points, light settings) to 29 s (16 atoms, 250 k-points, spin-polarised, light settings) on 4 vCPUs (AMD EPYC), summing to 2.1 min.", "r²SCAN single point, 4 runs (16 atoms, spin-polarised): from 8 s (250 k-points, light settings) to 14 s (480 k-points) on 16 vCPUs (AMD EPYC), summing to 40 s.", "r²SCAN relaxation (8 atoms, 500 k-points, spin-polarised, 6 steps): 22 s on 4 vCPUs (AMD EPYC).", "r²SCAN relaxation, 3 runs (16 atoms, spin-polarised): from 22 s (200 k-points, 7 steps) to 28 s (480 k-points, 8 steps) on 16 vCPUs (AMD EPYC), summing to 72 s.", "r²SCAN single point with band energies, 2 runs (8 atoms, 11×11×11 k-mesh, bands at 91 k-points, spin-polarised): 7 to 10 s each on 16 vCPUs (AMD EPYC).", "Together these used 45 vCPU-minutes."]}}